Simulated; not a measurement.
{"formula": "V3Cr2Al", "space_group": "P4/mmm", "property": "plasma frequency and Fermi velocity", "method": {"name": "r²SCAN", "program": "The DFT code and BoltzTraP2 26.3.1", "known_error": "In our tests on 28 metals, its plasma frequencies missed the measured ones by 13% in the median and were mostly too high, most of all in the magnets Fe and FeSn, at 1.7 and 2.6 times the measured."}, "notes": ["BoltzTraP2 interpolated the bands from 330 irreducible k-points. The sums over the Fermi surface are at 300 K, without spin–orbit coupling. The plasma frequency is Drude's, unscreened. All electrons are taken to have one mean free path λ, which isn't calculated. Correlations that make electrons heavier are left out.", "These are the figures of the magnetic order that is given, and can change much with that order.", "The remaining notes are on the crystal's structure and ground state.", "r²SCAN puts the magnetic metals Cr, Fe and Co too low in energy beside many of their compounds, so one that has been made can seem unstable, most of all where that element is among its competing phases.", "r²SCAN can give a metal moments that are too large, or that the real one lacks, and can choose the wrong order."], "values": {"plasma_frequency_eV": 2.63, "rms_fermi_velocity_1e5_m_per_s": 2.28, "resistivity_times_mean_free_path_1e-16_ohm_m2": 17.8, "lowest_plasma_frequency_eV": 0.91, "highest_plasma_frequency_eV": 3.15, "resistivity_times_mean_free_path_along_best_axis_1e-16_ohm_m2": 12.3, "resistivity_times_mean_free_path_along_worst_axis_1e-16_ohm_m2": 163}, "structure": {"cell": {"a": 3.033, "c": 8.77}, "sites": [["V", "1a", 0, 0, 0], ["V", "2g", 0, 0, 0.3162], ["Cr", "2h", 0.5, 0.5, 0.1678], ["Al", "1d", 0.5, 0.5, 0.5]], "relaxed_in": "r²SCAN", "starting_structure": "a calculated one from the Alexandria database"}, "ground_state": {"method": "r²SCAN", "program": "dft", "energy_above_hull_meV_per_atom": 103, "magnetic_order": "antiferromagnetic"}, "notes_on_the_results": {"notes": ["The plasma frequency is 3.15 eV in the ab plane and 0.91 along c, with a root mean square of 2.63. On their own k-mesh, these sums have 0.69 states per eV and atom at the Fermi level.", "The resistivity times λ is 12.3 × 10⁻¹⁶ Ω m² in the ab plane and 163 along c, with a harmonic mean of 17.8."]}, "run_times": {"this_property": ["r²SCAN single point with band energies, 5 runs (12 atoms, 576 k-points, spin-polarised): from 12 s (bands at 63 k-points) to 37 s (bands at 320 k-points) on 16 vCPUs (AMD EPYC), summing to 2.2 min.", "BoltzTraP2, band interpolation and Boltzmann transport, 3 runs (12 atoms, 22 bands): from 6 s (63 irreducible k-points) to 8 s (144 irreducible k-points) on 4 vCPUs (AMD EPYC), summing to 21 s.", "Together these used 37 vCPU-minutes."]}}